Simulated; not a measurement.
{"property": "capture of carriers at a defect's level", "host": "α-quartz SiO₂", "formula": "SiO2", "space_group": "P3_221", "defect": "Ge on a site of Si next to an interstitial O", "symbol": "Ge_Si–O_i", "level": "(+2/+1)", "method": "Every value is calculated by DFT, and not measured, in our plane-wave PAW DFT code. Each is under its method's name: the screened hybrid HSE06; DD-r²SCAN, which is r²SCAN with a share of 1/ε∞ = 0.417 of unscreened exact exchange; the middle-range hybrid HISS; or plain r²SCAN, whose gap is too narrow. The cell has 144 sites, on r²SCAN's lattice, with one mean-value k-point and smooth cutoffs centred on 510 eV (HSE06 and HISS) and 540 eV (DD-r²SCAN and r²SCAN). Each charge's start came from a search of many sites, shapes and spins in r²SCAN and HSE06, on an earlier build. HSE06 relaxed those starts. To find two states that a downhill path joins, one charge's structure is then given the other charge and relaxed. Each method relaxed both states at those spins, and followed each along the line through the minima, with closed shells kept unpolarised. Lower electronic states were searched for at both minima's structures, and not at the other points. The points take a looser SCF tolerance than the default, which moved a test's energy by under 0.2 meV. Where the carrier leaves its orbital on the defect, the difference of the two curves is extended as a straight line. Levels have Kumagai and Oba's correction (Phys. Rev. B 89, 195205), and count from that method's own band edges. The ions beyond the cell are added, as a second vibration that a point charge displaces, to the relaxation energies, Huang–Rhys factors, light, barriers and cross-sections. Cross-sections follow Alkauskas, Yan and Van de Walle (Phys. Rev. B 90, 075202), on each method's anharmonic curves. All take HSE06's electron–phonon coupling with the bands within 26 meV of the edge, uncorrected for the cell's charge, and a point charge's Sommerfeld factor at HSE06's harmonic mean mass. That analysis is by our own code. There is no spin–orbit coupling, dispersion term, vibrational entropy or narrowing of the gap by vibrations.", "lab_check": {"result": "This kind missed most of the marks that were set before it was compared with measurements. Only its levels passed. The figures are HSE06's, mostly for Si, Ge and GaN, and no gate oxide or silicon nitride was checked.", "levels": "Passed in HSE06 and DD-r²SCAN, and missed in the other two. 55 of 57 were found, and missed by 0.13 eV on average (10% of the gap), and by up to 0.67. DD-r²SCAN's missed by 0.13, HISS's by 0.18 and r²SCAN's by 0.28. Differences within a host missed by 0.14 eV, which is 90% of their mean size, though those over 0.2 eV had the right sign in 93% of pairs. The only three in oxides (Ga₂O₃ and ZnO) were all about 0.4 eV too shallow (34 to 71% of their depth). HSE06's gaps of GaN and AlN are 8% too narrow, and the other hybrids' 5 to 16% too wide. Oxides' gaps may be further off.", "relaxation_energies": "Missed. 20 were too large by 0.17 eV on average (53% of the measured mean), as an offset and not a factor, and the other hybrids' were larger still. In GaN about 0.07 eV of that comes from how the measured ones are defined. Changes within a host were good to 28%, and those over 0.1 eV had the right sign in 96% of pairs. Ten phonon energies were 37% too low, largely as they leave out the ions beyond the cell.", "light": "Missed. All 16 energies were too low, by 0.45 eV on average (17%; DD-r²SCAN's missed by 12% and HISS's by 11%) and by up to 1.3 in ZnO, though changes over 0.2 eV within a host all had the right sign. Ten widths in GaN were within 11% on average, but their order was unreliable.", "cross_sections": "Missed badly. 30 of 44 got a value. The 16 that release under three times their relaxation energy were off by a median factor of 10, and by up to 10⁵. The other 14 were off by a median factor of about 6,000, and by up to 10¹⁰ or more, nearly all too low, as were all 7 at attractive centres.", "barriers": "Missed. The cross-sections' own had a value for only 11, which missed by 0.02 eV on average, or as much as their size. Of the 16 classical barriers on the curves, 8 were under 0.1 eV, and the rest were 0.12 to 2.3 eV. So a high barrier or a small cross-section here doesn't show that the real capture is slow."}, "known_error": "A random sample, of 69 levels of 25 defects, was repeated in HSE06 in a cell about twice as large, at one k-point. In gaps over 2 eV the levels moved by 0.3% of the gap on average, the relaxation energies by 1.5% of their mean and the barriers by 5% of theirs. In narrower gaps those were 1.3%, 7% and 27%, the last mostly in a few cases. Cross-sections typically moved under twofold, but at worst by over 10⁵ (in Ge). By the later, fuller set of those repeats, about one in nine distances between the minima, and one in seven Huang–Rhys factors, moved by 10% or more. Searching 26 crossings in all coordinates changed their barriers by about 20% of their mean, and lowered 5 by over 0.1 eV. In a small cell, VASP's HSE06 repeated 172 sums of the two relaxation energies to 0.3% of their mean in the wider gaps, and to 0.5% in the narrower. In one more it ended in another electronic state, and was 55% higher. A barrier that rests on an extended curve is rough. Searching 61 defects again, with three times the random moves, found a lower state at 7 of their 183 stable charges (4%).", "definitions": "Q is the mass-weighted distance along the straight line from the higher charge's minimum (x = 0) to the lower's (x = 1). A charge's relaxation energy is its energy at the other's structure above its own minimum. Its phonon energy is from the cell's curvature along Q about that minimum, and its Huang–Rhys factor counts the phonons in its relaxation. A barrier on the curves is the least classical energy at which the two states meet, with the carrier at its band's edge. Tunnelling or a crossing off the line can make a real activation energy far lower, and a repulsive centre's field adds to it. Marcus's is (released − λ)²/4λ, for the mean relaxation energy λ, where the two are within twofold. A capture is inverted if it releases more than the final charge's relaxation energy. Light's energies are vertical ones, between the level and that band's edge. They're given where they lie in the gap and both charges keep the carrier on the defect, and don't show that it glows. A width is at half height, for a Gaussian. It takes one vibration along the line for all those in the cell, and so is narrower than they would give wherever soft and stiff ones both take part. A cross-section is for direct capture by many phonons alone, into one final structure, and is the coefficient over √(3kT/m), with the density-of-states mass. It leaves out capture through excited or hydrogen-like states, other vibrations, Auger capture and light, so a real one can be far larger. The carrier is taken to be in its band, though many oxides trap holes by themselves. A host's atom between the sites, with an empty site beside it, has sometimes just swung aside by about 1 Å, with its bonds whole. A small v is a vacancy.", "notes_with_values_in_HSE06_unless_they_name_another_method": ["Some of these results are doubtful; see the notes after them."], "band_gap_eV": {"HSE06": 7.82, "DD-r²SCAN": 10.58, "HISS": 8.97, "r²SCAN": 6.61}, "level_above_valence_band_eV": {"HSE06": 0.7, "DD-r²SCAN": 2.38, "HISS": 1.28, "r²SCAN": -0.13}, "distance_between_the_minima_u½Å": {"HSE06": 8.6, "DD-r²SCAN": 9.13, "HISS": 8.91, "r²SCAN": 8.59}, "longest_move_of_an_atom_Å": {"HSE06": 0.85, "DD-r²SCAN": 0.88, "HISS": 0.88, "r²SCAN": 0.83}, "part_of_each_relaxation_energy_from_ions_beyond_the_cell_eV": 0.33, "states": [{"charge": 2, "net_spin_μB": 2, "structure_in_HSE06": "One O lies between the sites, with 1 O at 1.20 Å. One Ge lies between the sites, with 4 O at 1.69 to 1.92 Å. A 4-fold site of Si is empty, 2.00 Å from the O and 1.42 Å from the Ge. Those two atoms are 3.29 Å apart.", "relaxation_is_a_rough_one_from_an_extended_curve_in": "HSE06, DD-r²SCAN, HISS and r²SCAN", "relaxation_energy_eV": {"HSE06": 3.06, "DD-r²SCAN": 3.87, "HISS": 3.67, "r²SCAN": 1.87}, "phonon_energy_meV": {"HSE06": 33, "DD-r²SCAN": 34, "HISS": 34, "r²SCAN": 33}, "Huang_Rhys_factor": {"HSE06": 86.0, "DD-r²SCAN": 110.0, "HISS": 100.0, "r²SCAN": 49.0}}, {"charge": 1, "net_spin_μB": 1, "structure_in_HSE06": "One Ge lies 0.68 Å from a 4-fold site of Si, with 4 O at 1.68 to 1.94 Å. One O lies 0.75 Å from a 2-fold site of O, with 1 O at 1.29 Å and 1 Ge at 1.94 Å. Those two atoms are 1.94 Å apart.", "relaxation_energy_eV": {"HSE06": 2.15, "DD-r²SCAN": 2.25, "HISS": 2.25, "r²SCAN": 1.96}, "phonon_energy_meV": {"HSE06": 42, "DD-r²SCAN": 43, "HISS": 43, "r²SCAN": 39}, "Huang_Rhys_factor": {"HSE06": 46.0, "DD-r²SCAN": 47.0, "HISS": 47.0, "r²SCAN": 45.0}}], "electron_capture": {"reaction": "Ge_Si–O_i(+2) + e⁻ → Ge_Si–O_i(+1)", "centre": "attractive", "energy_released_eV": {"HSE06": 7.12, "DD-r²SCAN": 8.21, "HISS": 7.69, "r²SCAN": 6.74}, "barrier_on_the_curves_eV": {"HSE06": "not found, as the level stops moving", "DD-r²SCAN": "not found, as the level stops moving", "HISS": "not found, as the level stops moving", "r²SCAN": "not found, as the level stops moving"}, "Marcus's_barrier_eV": {"HSE06": 1.96, "DD-r²SCAN": 2.16, "HISS": 1.89, "r²SCAN": "over 2.5"}, "emitted_light_eV": {"HSE06": 4.97, "DD-r²SCAN": 5.95, "HISS": 5.44, "r²SCAN": 4.78}, "no_cross_section": "The curves give none."}, "hole_capture": {"reaction": "Ge_Si–O_i(+1) + h⁺ → Ge_Si–O_i(+2)", "centre": "repulsive", "energy_released_eV": {"HSE06": 0.7, "DD-r²SCAN": 2.38, "HISS": 1.28, "r²SCAN": -0.13}, "barrier_rests_on_an_extended_curve_in": "HSE06 and r²SCAN", "barrier_on_the_curves_eV": {"r²SCAN": "0.8 to 1.2, by where the extension begins"}, "Marcus's_barrier_eV": {"HSE06": 0.35, "DD-r²SCAN": 0.04, "HISS": 0.24, "r²SCAN": 0.55}, "absorbed_light_that_frees_the_carrier_eV": {"HSE06": 2.85, "DD-r²SCAN": 4.63, "HISS": 3.54, "r²SCAN": 1.83}, "no_cross_section": "No usable electron–phonon coupling was obtained."}, "agreement_between_methods": {"the_level_lies": {"in the gap's lower half": "HSE06, DD-r²SCAN and HISS", "outside the gap": "r²SCAN"}, "the_electron's_capture_is": {"inverted": "HSE06, DD-r²SCAN, HISS and r²SCAN"}, "the_hole's_capture_is": {"not inverted": "HSE06, DD-r²SCAN, HISS and r²SCAN"}, "range_of_λ_among_the_hybrids_as_percent_of_its_mean": 16}, "atoms_in_HSE06": {"orbital_that_takes_the_carrier": "By Löwdin's projections at x = 0.5 and one k-point, which can make like atoms differ, it has 59% on O1 (mostly p) and 30% on O2 (mostly p), and 1% on the half of the atoms that is furthest from the defect.", "bonds_and_near_distances_that_change_most_Å_from_+2_to_+1": ["O1–Ge1 3.294 → 1.941", "O6–Ge1 1.915 → 2.826", "O2–Si1 1.947 → 1.752", "Si3–O6 1.758 → 1.640", "Si2–O6 1.751 → 1.639", "O2–O1 1.197 → 1.294"], "columns": "atom | place at x = 0, in Å from the defect's middle | move to x = 1, in Å | moments at x = 0 and 1, in μB | Bader charges likewise", "nearest_atoms": ["O1 | 1.50 -0.14 0.89 | -0.62 -0.43 -0.38 | 1.12 0.51 | 0.20 -0.29", "Ge1 | -1.22 0.36 -0.90 | 0.58 -0.26 0.41 | 0.00 0.01 | 2.59 2.59", "O2 | 0.70 -0.93 1.29 | -0.30 -0.12 0.32 | 0.73 0.42 | -0.25 -0.50", "O3 | -1.56 1.01 0.63 | 0.10 0.08 -0.03 | 0.00 0.00 | -1.47 -1.46", "O4 | -1.57 -1.29 -0.86 | 0.13 -0.07 0.12 | 0.00 0.01 | -1.45 -1.45", "O5 | 0.42 0.55 -1.39 | 0.04 0.02 -0.31 | 0.01 0.00 | -1.45 -1.45", "O6 | -2.14 1.43 -2.19 | -0.05 0.14 -0.15 | 0.00 0.00 | -1.57 -1.67", "Si1 | 1.24 -2.67 1.99 | -0.04 0.12 0.06 | 0.04 0.02 | 3.31 3.33", "Si2 | -3.78 1.81 -1.72 | 0.08 0.00 -0.05 | 0.00 0.00 | 3.33 3.35", "Si3 | -1.26 2.06 -3.58 | -0.04 0.06 -0.03 | 0.00 0.00 | 3.33 3.35"]}, "curves_in_HSE06": {"columns": "x | Q in u½Å | the cell's energy in eV above its own minimum, of Ge_Si–O_i(+2) | of Ge_Si–O_i(+1). Brackets mark a point that the curve leaves out, as one charge's electrons are changing their state there or before it, and a dash one that wasn't obtained.", "points": ["-0.41 | -3.51 | 2.652 | 4.570", "-0.32 | -2.75 | 1.443 | 3.378", "-0.23 | -1.94 | 0.635 | 2.572", "-0.14 | -1.23 | 0.226 | 2.142", "0.00 | 0.00 | 0.000 | 1.815", "0.12 | 1.08 | 0.118 | 1.754", "0.25 | 2.15 | 0.391 | 1.741", "0.38 | 3.23 | 0.727 | 1.657", "0.50 | 4.30 | 1.078 | 1.433", "0.62 | 5.38 | 1.431 | 1.059", "0.75 | 6.45 | (1.738) | 0.599", "0.88 | 7.53 | (1.759) | 0.186", "1.00 | 8.60 | (1.602) | 0.000", "1.11 | 9.59 | (1.815) | 0.226", "1.18 | 10.17 | (2.212) | 0.631", "1.26 | 10.83 | (3.015) | 1.439", "1.33 | 11.46 | (4.226) | 2.646"]}, "host_crystal": {"primitive_cell_Å": ["4.9192 0.0000 0.0000", "-2.4596 4.2602 0.0000", "0.0000 0.0000 5.4160"], "supercell_matrix": [[-2, 1, 0], [-2, -3, 0], [2, 1, 2]], "nearest_image_Å": 13, "means_over_directions_in_r²SCAN": {"optical_permittivity": 2.4, "static_permittivity": 4.5, "mean_longitudinal_optical_phonon_meV": 124}, "masses_of_one_band_and_valley_in_HSE06": {"electron": {"density_of_states": 0.49, "harmonic_mean": 0.49}, "hole": {"density_of_states": 4.2, "harmonic_mean": 3.0}}}, "notes_on_the_results": {"notes_with_values_in_HSE06_unless_they_name_another_method": ["In Ge_Si–O_i(+2), Ge has left its site.", "This Ge_Si–O_i(+1) lies 0.07 eV above the lowest that was found at that charge, and so is metastable. The level between the two charges' lowest states is at 0.64 eV from the valence band's edge.", "In HSE06, DD-r²SCAN, HISS and r²SCAN the level stops moving along the line before it reaches the conduction band. An excited state, which an extended curve may follow, or other motions could still take it there, so this doesn't show that electrons are captured slowly.", "In HSE06, DD-r²SCAN, HISS and r²SCAN an atom moves by over 0.6 Å, so one straight vibration describes the change only roughly.", "In r²SCAN the level lies outside the gap, so one of the two charges would give up its carrier to a band.", "A level that involves a strongly relaxed state can depend on the cell. "]}, "run_times": ["HSE06 relaxation and search for lower electronic states in our DFT code, 4 runs (145 atoms): 21 to 37 s each on one H100.", "HSE06 in our DFT code: both charges' relaxations, the points of both curves, and the searches for lower electronic states (145 atoms): 222 s on one H100.", "HSE06 relaxation of the perfect supercell, and band edges in the primitive cell, in our DFT code (144 atoms): 15 s on one H200.", "HSE06 electron–phonon couplings with the band edges in our DFT code (145 atoms): 78 s on one H100.", "DD-r²SCAN in our DFT code: both charges' relaxations, the points of both curves, and the searches for lower electronic states (145 atoms): 332 s on one H100.", "DD-r²SCAN relaxation of the perfect supercell, and band edges in the primitive cell, in our DFT code (144 atoms): 14 s on one H200.", "HISS in our DFT code: both charges' relaxations, the points of both curves, and the searches for lower electronic states (145 atoms): 269 s on one H100.", "HISS relaxation of the perfect supercell, and band edges in the primitive cell, in our DFT code (144 atoms): 24 s on one H200.", "r²SCAN in our DFT code: both charges' relaxations, the points of both curves, and the searches for lower electronic states (145 atoms): 816 s on 32 vCPUs (Intel Xeon 6975P-C).", "r²SCAN relaxation of the perfect supercell, and band edges in the primitive cell, in our DFT code (144 atoms): 10 s on 32 vCPUs (AMD EPYC)."]}